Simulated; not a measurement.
{"formula": "Ba3Sr3As4P2", "space_group": "P-62m", "property": "band gap", "method": {"name": "HSE06, without phonons or spin–orbit coupling, but for the values that name the coupling", "program": "dft"}, "notes": ["In our tests on 16 gaps under 4 eV, HSE06 with the coupling was 0.2 eV narrower than measured on average, and it can be 1 eV narrower in an ionic crystal."], "structure": {"cell": {"a": 8.37, "c": 6.387}, "sites": [["Ba", "3f", 0.3568, 0, 0], ["Sr", "3g", 0.6979, 0, 0.5], ["As", "4h", "1/3", "2/3", 0.3048], ["P", "2e", 0, 0, 0.1809]], "relaxed_in": "r²SCAN+rVV10", "starting_structure": "a calculated one from the Open Quantum Materials Database"}, "values": {"band_gap_eV": 0.95, "gap_type": "indirect", "valence_top_at": "Γ", "conduction_bottom_at": "A", "least_direct_gap_eV": 1.32, "least_direct_gap_at": "A", "band_gap_with_spin_orbit_eV": 0.88}, "ground_state": {"method": "r²SCAN+rVV10", "program": "dft", "energy_above_hull_meV_per_atom": 19, "band_gap_eV": 0.58, "magnetic_order": "none"}, "notes_on_the_results": {"notes": ["The gap with spin–orbit coupling is HSE06's, less the 0.07 eV that the coupling takes from the gap in r²SCAN on this structure."], "on_the_method": {"known_error": "In our tests on 27 semiconductors to which it gave under 1 eV, HSE06 missed the measured gap by 0.2 eV on average."}}, "run_times": {"this_property": ["HSE06 single point with band energies (12 atoms, 80 k-points, bands at 4 k-points): 94 s on 16 vCPUs (AMD EPYC).", "r²SCAN single point, 2 runs (12 atoms): 19 s (36 k-points) and 24 s (150 k-points) on 4 vCPUs (AMD EPYC).", "r²SCAN single point with band energies (12 atoms, 80 k-points, bands at 64 k-points): 19 s on 16 vCPUs (AMD EPYC).", "r²SCAN single point with band energies, 2 runs (12 atoms, 80 k-points): 19 s (bands at 6 k-points) and 22 s (bands at 13 k-points) on 4 vCPUs (AMD EPYC).", "r²SCAN+SOC single point with band energies (12 atoms, 80 k-points, with a search for the band edges over many further k-points): 56 s on 16 vCPUs (AMD EPYC).", "Together these used 51 vCPU-minutes.", "Of these, the runs added for a study of the band edges with spin–orbit coupling (methods run: r²SCAN, r²SCAN+SOC) used 26 vCPU-minutes.", "A calculation may also rest on runs that weren't added for it."]}}